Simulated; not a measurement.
{"formula": "C16H14Cl2N2", "space_group": "P-1", "property": "band gap", "method": {"name": "HSE06, without phonons or spin–orbit coupling, but for the values that name the coupling", "program": "dft", "known_error": "In our tests on crystals of molecules or rare-gas atoms, HSE06's gap was 2 to 4.6 eV narrower than our G₀W₀'s and 3.8 narrower than one measured band gap, though 0.3 above one edge of absorption."}, "notes": ["HSE06's band edges were sought on its k-mesh, at points where the ground state's bands lie at or near their edges, and where its own levels pointed to a narrower gap. So a place that symmetry doesn't fix is usually taken from those bands, and is only rough.", "Coordinates of k are in the reciprocal axes of the conventional cell."], "structure": {"cell": {"a": 6.846, "b": 9.954, "c": 10.116, "alpha": 86.89, "beta": 85.58, "gamma": 75.7}, "sites": [["C", "2i", 0.0215, 0.3005, 0.2922], ["C", "2i", 0.0258, 0.5304, 0.1932], ["C", "2i", 0.1041, 0.566, 0.3206], ["C", "2i", 0.1719, 0.2685, 0.3991], ["C", "2i", 0.1742, 0.1514, 0.4818], ["C", "2i", 0.2644, 0.322, 0.1109], ["C", "2i", 0.2718, 0.2182, 0.0222], ["C", "2i", 0.3048, 0.3515, 0.4195], ["C", "2i", 0.3074, 0.1165, 0.5815], ["C", "2i", 0.378, 0.7013, 0.9388], ["C", "2i", 0.3771, 0.8021, 0.0286], ["C", "2i", 0.4492, 0.1559, 0.9515], ["C", "2i", 0.4423, 0.3619, 0.1323], ["C", "2i", 0.4426, 0.3114, 0.5177], ["C", "2i", 0.4459, 0.1942, 0.599], ["C", "2i", 0.45, 0.4677, 0.2332], ["H", "2i", -0.001, 0.7983, 0.7395], ["H", "2i", 0.0009, 0.5534, 0.4053], ["H", "2i", 0.0709, 0.0874, 0.4668], ["H", "2i", 0.0918, 0.5767, 0.106], ["H", "2i", 0.1261, 0.6433, 0.6645], ["H", "2i", 0.1381, 0.427, 0.8066], ["H", "2i", 0.1108, 0.6749, 0.3164], ["H", "2i", 0.1339, 0.1879, 0.0071], ["H", "2i", 0.2389, 0.6725, 0.9218], ["H", "2i", 0.3981, 0.5586, 0.7308], ["H", "2i", 0.4299, 0.5713, 0.1855], ["H", "2i", 0.4522, 0.0761, 0.8825], ["H", "2i", 0.4466, 0.8358, 0.3252], ["H", "2i", 0.4549, 0.6238, 0.467], ["N", "2i", 0.0727, 0.3811, 0.1759], ["N", "2i", 0.3028, 0.4781, 0.3463], ["Cl", "2i", 0.1546, 0.8798, 0.1198], ["Cl", "2i", 0.302, 0.9721, 0.686]], "relaxed_in": "r²SCAN+rVV10", "starting_structure": "a measured one from the Crystallography Open Database"}, "values": {"band_gap_eV": 4.1, "gap_type": "indirect", "valence_top_at": "zone-boundary point k = (0, 0.5, 0.5)", "conduction_bottom_at": "near k = (0.26, −0.12, 0.08)", "least_direct_gap_eV": 4.14, "least_direct_gap_at": "near k = (0.25, −0.1, 0.05)", "band_gap_with_spin_orbit_eV": 4.1}, "ground_state": {"method": "r²SCAN+rVV10", "program": "dft", "energy_above_hull_meV_per_atom": 283, "band_gap_eV": 3.15, "magnetic_order": "none"}, "notes_on_the_results": {"notes": ["Spin–orbit coupling doesn't change the gap in r²SCAN on this structure, and so is taken not to change HSE06's."]}, "run_times": {"this_property": ["HSE06 single point with band energies (68 atoms, 12 k-points, bands at 8 k-points): 33 s on 32 vCPUs (Intel Xeon).", "r²SCAN single point, 2 runs (68 atoms): 13 s (18 k-points) and 20 s (72 k-points) on 16 vCPUs.", "r²SCAN single point with band energies, 3 runs (68 atoms, 18 k-points): from 24 s (bands at 30 k-points) to 42 s (bands at 52 k-points) on 16 vCPUs (Intel Xeon), summing to 1.7 min.", "r²SCAN+SOC single point with band energies (68 atoms, 18 k-points, with a search for the band edges over many further k-points): 42 s on 16 vCPUs (Intel Xeon).", "Together these used 65 vCPU-minutes.", "Of these, the runs added for a study of the band edges with spin–orbit coupling (methods run: r²SCAN, r²SCAN+SOC) used 47 vCPU-minutes.", "A calculation may also rest on runs that weren't added for it."]}}